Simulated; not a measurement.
{"formula": "Tl3Co2F7", "space_group": "C2", "property": "band gap", "method": {"name": "HSE06, without phonons or spin–orbit coupling, but for the values that name the coupling", "program": "dft", "known_error": "In our tests on 44 magnetic insulators of 3d metals, HSE06 missed the measured gap, mostly an edge of absorption, by 0.7 eV on average, and was usually too wide."}, "notes": ["Whether the gap is direct is judged in the zone of the magnetic cell, which is twice as large as the crystal's primitive cell and folds its bands.", "Excitations within a partly filled d shell can absorb light far below this gap.", "That is with the moments along c, and is only an estimate, since a magnet's band edges may be other states in the two methods.", "The remaining notes are on the crystal's structure and ground state.", "The crystal's structure is within 0.1 Å of space group C2/m.", "r²SCAN+U+rVV10 can choose the wrong magnetic order, or give one to a crystal that really has none.", "With a U, an order of the d orbitals can distort a crystal far more than it really does."], "structure": {"cell": {"a": 21.878, "b": 4.105, "c": 4.099, "beta": 96.13}, "sites": [["Tl", "2a", 0, 0, 0], ["Tl", "4c", 0.1896, 0.0066, 0.1465], ["Co", "4c", 0.0948, 0.5044, 0.5543], ["F", "2b", 0, 0.5071, 0.5], ["F", "4c", 0.095, 0.5036, 0.0523], ["F", "4c", 0.0956, 0.0037, 0.5499], ["F", "4c", 0.187, 0.4978, 0.581]], "relaxed_in": "r²SCAN+U+rVV10 (U = 2.3 eV on Co)", "starting_structure": "a calculated one from the Alexandria database"}, "values": {"band_gap_eV": 4.3, "gap_type": "direct", "least_direct_gap_eV": 4.3, "band_gap_with_spin_orbit_eV": 4.14, "sizes_of_the_largest_moments_within_atomic_spheres_μB": {"Co": 2.63}}, "ground_state": {"method": "r²SCAN+U+rVV10", "program": "dft", "energy_above_hull_meV_per_atom": 1, "band_gap_eV": 3.5, "band_gap_with_spin_orbit_eV": 3.34, "magnetic_order": "antiferromagnetic"}, "notes_on_the_results": {"notes": ["The gap with spin–orbit coupling is HSE06's, less the 0.16 eV that the coupling takes from the gap in r²SCAN+U+rVV10 on this structure.", "The remaining notes are on the crystal's structure and ground state.", "The crystal's relaxation began in space group Cmmm with 12 atoms in the primitive cell, and didn't keep that symmetry."]}, "run_times": {"this_property": ["HSE06 single point with band energies (24 atoms, 18 k-points, bands at 7 k-points, spin-polarised): 1.7 min on 16 vCPUs (Intel Xeon)."]}}